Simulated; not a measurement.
{"formula": "CsClO3", "space_group": "R3m", "property": "Pockels effect", "method": {"name": "r²SCAN perturbation theory for χ⁽²⁾, the Raman tensors, the Born charges and the vibrations at Γ, in a clamped cell at 0 K and at low optical frequency", "program": "The DFT code, with our own scripts for combining those by Veithen, Gonze and Ghosez's formula", "known_error": "In our tests on ten bulk crystals with gaps over 1.5 eV in r²SCAN, a main entry was typically 16% from the measured one and 0.6 to 1.3 times it, but three or four times off against films of AlN and GaN, and other entries were rougher."}, "notes": ["r is in Voigt's notation, with x along a and z along c. Symmetry gives the entries that aren't listed, and all change sign in the inverted crystal.", "Each largest value is over all polarisations of the light and directions of the field. The field's sense, which isn't given, is the one that makes r positive, and its parts' signs follow that.", "A field E changes the refractive index n by −n³rE/2.", "The remaining notes are on the crystal's structure and ground state.", "The gap in r²SCAN is typically 20 to 30% too narrow, by our tests."], "structure": {"cell": {"a": 6.434, "c": 8.211}, "sites": [["Cs", "3a", 0, 0, 0], ["Cl", "3a", 0, 0, 0.4644], ["O", "9b", 0.1241, 0.8759, 0.3953]], "relaxed_in": "r²SCAN", "starting_structure": "a measured one from the Crystallography Open Database"}, "values": {"largest_r_pm_per_V": 2.66, "largest_n3r_pm_per_V": 10.4, "largest_n3r_over_the_permittivity_along_the_field_pm_per_V": 1.93, "of_the_largest_r": {"light_polarised": "at θ = 62° from z and φ = 30° from x", "field": "at θ = 67° from z and φ = 30° from x", "electrons_part_pm_per_V": 0.48, "ions_part_pm_per_V": 2.19, "clamped_permittivity_along_the_field": 5.45, "vibrations_that_give_most": [{"frequency_cm-1": 90, "part_pm_per_V": 1.32, "kinetic_energy": "38% on Cs, 34% on O and 28% on Cl"}, {"frequency_cm-1": 130, "part_pm_per_V": 0.96, "kinetic_energy": "96% on O"}, {"frequency_cm-1": 949, "part_pm_per_V": -0.56, "kinetic_energy": "61% on O and 39% on Cl"}]}, "of_the_largest_n3r_over_the_permittivity": {"light_polarised": "at θ = 69° from z and φ = 30° from x", "field": "at θ = 54° from z and φ = 30° from x", "refractive_index": 1.579, "r_pm_per_V": 2.6, "electrons_part_pm_per_V": 0.47, "ions_part_pm_per_V": 2.13, "clamped_permittivity_along_the_field": 5.29, "vibrations_that_give_most": [{"frequency_cm-1": 90, "part_pm_per_V": 1.21, "kinetic_energy": "38% on Cs, 34% on O and 28% on Cl"}, {"frequency_cm-1": 79, "part_pm_per_V": 0.74, "kinetic_energy": "39% on Cs, 36% on O and 26% on Cl"}]}, "r_pm_per_V": {"r51": 1.65, "r13": 1.5, "r22": -1.39, "r33": -0.65}, "electrons_parts_pm_per_V": {"r51": 0.22, "r13": 0.19, "r22": -0.41, "r33": -0.52}, "ions_parts_pm_per_V": {"r51": 1.44, "r13": 1.31, "r22": -0.98, "r33": -0.12}, "refractive_indices_for_light_polarised": {"across c": 1.594, "along c": 1.492}}, "measured": ["The measured refractive index is 1.508, for light polarised along c, on a powder (Swanson et al., NBS Circular 539, 1959).", "The measured refractive index is 1.587, for light polarised in the basal plane, on a powder (Swanson et al., NBS Circular 539, 1959).", "An index that is measured with visible or near-infrared light lies above its long-wavelength limit, and the more so the nearer the light is to the gap."], "ground_state": {"method": "r²SCAN", "program": "dft", "energy_above_hull_meV_per_atom": 90, "magnetic_order": "none"}, "notes_on_the_results": {"notes": ["The electrons' response keeps r²SCAN's own gap, which is about 5.8 eV on its k-mesh, though a mesh can miss the band edges. The cell is clamped, as above its acoustic resonances, so the part that a piezoelectric strain adds is left out.", "The product n³r is largest for about the same light and field as r."]}, "run_times": {"this_property": ["r²SCAN DFPT Raman tensors and χ⁽²⁾ with their ground state (5 atoms, 4×4×4 k-mesh, further k-points of its own for the field's response): 14 s on 16 vCPUs (Intel Xeon).", "r²SCAN DFPT Γ-point phonons, permittivity and Born charges with their ground state (5 atoms, 108 k-points, further k-points of its own for the field's response): 22 s on 4 vCPUs (Intel Xeon).", "Together these used 5.2 vCPU-minutes."]}}